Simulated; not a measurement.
{"formula": "Zr3Co2Zn3", "space_group": "P-62m", "property": "plasma frequency and Fermi velocity", "method": {"name": "r²SCAN", "program": "The DFT code and BoltzTraP2 26.3.1", "known_error": "In our tests on 28 metals, its plasma frequencies missed the measured ones by 13% in the median and were mostly too high, most of all in the magnets Fe and FeSn, at 1.7 and 2.6 times the measured."}, "notes": ["BoltzTraP2 interpolated the bands from 510 irreducible k-points. The sums over the Fermi surface are at 300 K, without spin–orbit coupling. The plasma frequency is Drude's, unscreened. All electrons are taken to have one mean free path λ, which isn't calculated. Correlations that make electrons heavier are left out.", "These are the figures of the magnetic order that is given, and can change much with that order.", "The remaining notes are on the crystal's structure and ground state.", "r²SCAN puts the magnetic metals Cr, Fe and Co too low in energy beside many of their compounds, so one that has been made can seem unstable, most of all where that element is among its competing phases.", "r²SCAN can give a metal moments that are too large, or that the real one lacks, and can choose the wrong order."], "values": {"plasma_frequency_eV": 3.08, "rms_fermi_velocity_1e5_m_per_s": 2.96, "resistivity_times_mean_free_path_1e-16_ohm_m2": 16.5, "lowest_plasma_frequency_eV": 2.82, "highest_plasma_frequency_eV": 3.54, "resistivity_times_mean_free_path_along_best_axis_1e-16_ohm_m2": 13.6, "resistivity_times_mean_free_path_along_worst_axis_1e-16_ohm_m2": 18.4}, "structure": {"cell": {"a": 6.856, "c": 3.269}, "sites": [["Zr", "3f", 0.4197, 0, 0], ["Co", "2d", "1/3", "2/3", 0.5], ["Zn", "3g", 0.7713, 0, 0.5]], "relaxed_in": "r²SCAN", "starting_structure": "a calculated one from the Alexandria database"}, "ground_state": {"method": "r²SCAN", "program": "dft", "energy_above_hull_meV_per_atom": 63, "magnetic_order": "antiferromagnetic"}, "notes_on_the_results": {"notes": ["The plasma frequency is 2.82 eV in the ab plane and 3.54 along c, with a root mean square of 3.08. On their own k-mesh, these sums have 0.69 states per eV and atom at the Fermi level.", "The resistivity times λ is 18.4 × 10⁻¹⁶ Ω m² in the ab plane and 13.6 along c, with a harmonic mean of 16.5."]}, "run_times": {"this_property": ["r²SCAN single point with band energies, 5 runs (8 atoms, 960 k-points, spin-polarised): from 20 s (bands at 72 k-points) to 44 s (bands at 320 k-points) on 16 vCPUs (AMD EPYC), summing to 2.8 min.", "BoltzTraP2, band interpolation and Boltzmann transport, 3 runs (8 atoms, 10 bands): from 5 s (72 irreducible k-points) to 7 s (510 irreducible k-points) on 4 vCPUs (AMD EPYC), summing to 17 s.", "Together these used 45 vCPU-minutes."]}}